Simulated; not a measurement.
{"formula": "SrPbSn2Se4", "space_group": "P2/m", "property": "band gap", "method": {"name": "HSE06, without phonons or spin–orbit coupling, but for the values that name the coupling", "program": "dft", "known_error": "In our tests on 56 compounds of Tl, Pb or Bi, HSE06 without spin–orbit coupling missed the measured gap by 0.5 eV on average, and was usually too wide."}, "notes": ["The change that spin–orbit coupling makes to the gap is from HSE06 made self-consistent with it.", "The gap with the coupling is the one to compare with measurement.", "In our tests on 16 gaps under 4 eV, HSE06 with the coupling was 0.2 eV narrower than measured on average, and it can be 1 eV narrower in an ionic crystal.", "Coordinates of k are in the reciprocal axes of the conventional cell."], "caution": "Some of these results are doubtful; see the notes after them.", "structure": {"cell": {"a": 7.471, "b": 4.313, "c": 7.496, "beta": 109.38}, "sites": [["Sr", "1a", 0, 0, 0], ["Pb", "1e", 0.5, 0.5, 0], ["Sn", "1f", 0, 0.5, 0.5], ["Sn", "1g", 0.5, 0, 0.5], ["Se", "2m", 0.2467, 0, 0.7425], ["Se", "2n", 0.251, 0.5, 0.2571]], "relaxed_in": "r²SCAN+rVV10", "starting_structure": "a calculated one from the Alexandria database"}, "values": {"band_gap_eV": 0.54, "gap_type": "direct", "valence_top_at": "zone-boundary point k = (0.5, 0.5, −0.5)", "conduction_bottom_at": "zone-boundary point k = (0.5, 0.5, −0.5)", "least_direct_gap_eV": 0.54, "band_gap_with_spin_orbit_eV": 0.12, "least_direct_gap_with_spin_orbit_eV": 0.12}, "ground_state": {"method": "r²SCAN+rVV10", "program": "dft", "energy_above_hull_meV_per_atom": 53, "band_gap_eV": 0.38, "band_gap_with_spin_orbit_eV": 0.0, "magnetic_order": "none"}, "notes_on_the_results": {"notes": ["In so narrow a gap the coupling may have inverted the bands, which this calculation doesn't check."]}, "run_times": {"this_property": ["HSE06 single point with band energies, 2 runs (8 atoms): 23 s (45 k-points, bands at 4 k-points) and 37 s (80 k-points, bands at 3 k-points) on 16 vCPUs (Intel Xeon).", "HSE06 single point (8 atoms, 16 k-points): 18 s on 16 vCPUs (Intel Xeon).", "HSE06+SOC single point with band energies, 4 runs (8 atoms, 45 k-points): from 3.7 min (bands at 1 k-point) to 5.1 min (bands at 7 k-points) on 16 vCPUs (Intel Xeon), summing to 17 min.", "Together these used 5.0 vCPU-hours."]}}